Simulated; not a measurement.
{"formula": "LaRhSi3", "space_group": "I4mm", "property": "surface energy and work function", "of": {"face": "(1 0 1)", "terminations": ["half a plane of La, with Si at 0.93 Å beneath it as cut", "half a plane of La, with Si at 1.03 Å beneath it as cut"]}, "method": {"name": "r²SCAN on a slab", "program": "dft", "known_error": "In our r²SCAN tests, work functions were 0.2 eV too low on average and up to 0.7 (37 faces of 16 crystals), and five elements' mean surface energies within 21% of measurement; compounds' are untested."}, "notes": ["The surface stress is rough: in our test on one face of a metal, it went from 0.8 to 1.9 N/m with the mesh and the thickness.", "The cut leaves half of one plane on each side, and a face that ends in a whole plane can have very different values.", "The cut breaks 26.1 La–Si (3.14 to 3.35 Å), 10.9 La–Rh (3.38 to 3.41 Å), 4.4 Rh–Si (2.38 Å) and 4.4 Si–Si (2.60 Å) bonds per nm², for the two new faces together.", "The slab's two sides differ, so its energy and stress are their means, and any pair of numbers is in the order of the terminations.", "The slab is bare and stoichiometric. A learned potential (PET-OMat) chose its cut and starting positions, from which r²SCAN relaxed it, with its middle held. A reconstruction may have been missed, and no other thickness was tried."], "structure": {"cell": {"a": 4.272, "c": 9.866}, "sites": [["La", "2a", 0, 0, 0], ["Rh", "2a", 0, 0, 0.3456], ["Si", "2a", 0, 0, 0.5885], ["Si", "4b", 0, 0.5, 0.2383]], "relaxed_in": "r²SCAN", "starting_structure": "a calculated one from the Materials Project", "slab": {"atoms": 40, "thickness_A": 15.7, "surface_cell": {"a": 5.78, "b": 8.36, "gamma": 108.3}}}, "values": {"mean_surface_energy_J_per_m2": 1.39, "work_function_eV": [2.87, 2.77], "mean_tensile_surface_stress_averaged_over_directions_N_per_m": 1.9, "outer_atoms_move_out_from_slab_middle_A": [{"La": -0.24}, {"La": -0.31}]}, "ground_state": {"method": "r²SCAN", "program": "dft", "energy_above_hull_meV_per_atom": 0, "magnetic_order": "none"}, "notes_on_the_results": {"notes": ["Another cut of this face gives 1.44 J/m², as the mean of its two sides."]}, "run_times": {"this_property": ["The learned potential PET-OMat, first guess at the structure, which DFT may not use (5 atoms): 8 s on 4 vCPUs (AMD EPYC).", "The learned potential PET-OMat, screening and relaxations of candidate slabs, 3 runs (at most 112 atoms): from 33 s (1 face) to 1.9 min (12 faces) on 16 vCPUs (AMD EPYC), summing to 3.0 min.", "r²SCAN relaxation in a fixed cell, 4 runs (cell with vacuum): from 15 s (15 atoms, 81 k-points, 5 steps) to 1.8 min (40 atoms, 35 k-points, 6 steps) on 16 vCPUs (AMD EPYC), summing to 3.7 min.", "r²SCAN single point, 5 runs: from 26 s (5 atoms, 2,418 k-points) to 1.7 min (40 atoms, 70 k-points, cell with vacuum) on 16 vCPUs (AMD EPYC), summing to 4.5 min.", "r²SCAN single point, 3 runs: from 25 s (15 atoms, 169 k-points, cell with vacuum) to 48 s (5 atoms, 2,873 k-points) on 4 vCPUs (AMD EPYC), summing to 1.9 min.", "Together these used 3.1 vCPU-hours.", "These runs were for 4 cuts of its faces together."]}}